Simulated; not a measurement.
{"formula": "Sr2YGaTe5", "space_group": "Cmc2_1", "property": "spontaneous polarisation and its reversal", "method": {"name": "r²SCAN+rVV10, with a search for a non-polar structure from which the Berry phase could be followed, at 0 K", "program": "The DFT code, with our own scripts for that search", "known_error": "In our tests on eight crystals a second program repeated the reference's energy within about 4 meV per atom, but those references all had sound paths to their crystals, and lay less than 200 meV per atom above them."}, "notes": ["The reference was relaxed with its symmetry held, and is given with its own axes, origin and order of sites.", "The search went on to far references, which take a large shear, or a shift of over 1.2 Å for some atom or 0.56 Å as a root mean square.", "Of two far references that were found, DFT was given only the one that a learned potential, PET-OMat, chose after relaxing each itself. No value here is the potential's.", "References were sought only in the crystal's primitive cell. An antipolar order that needs a larger cell wasn't tried, and could lie far lower, even below the crystal.", "The values leave out spin–orbit coupling.", "The remaining notes are on the crystal's structure and ground state.", "Without spin–orbit coupling, a narrow gap in r²SCAN+rVV10 of a compound of Sb, Te, Hg or Tl can be too wide as well as too narrow.", "With spin–orbit coupling a gap in r²SCAN+rVV10 is usually too narrow, so it needn't be nearer the real one than the gap without."], "caution": "Some of these results are doubtful; see the notes after them.", "values": {"spontaneous_polarisation_μC_per_cm2": null, "switching_barrier_upper_bound_meV_per_atom": null, "polar_well_depth_upper_bound_meV_per_atom": null, "ideal_switching_field_upper_bound_MV_per_cm": null, "reference_energy_above_the_crystal_meV_per_atom": 146, "reference_structure": {"space_group": "Cmcm", "cell": {"a": 4.511, "b": 20.38, "c": 13.012}, "sites": [["Sr", "8f", 0, 0.396, 0.0652], ["Y", "4c", 0, 0.7199, 0.25], ["Ga", "4c", 0, 0.1019, 0.25], ["Te", "4a", 0, 0, 0], ["Te", "4c", 0, 0.5366, 0.25], ["Te", "4c", 0, 0.8619, 0.25], ["Te", "8f", 0, 0.1945, 0.093]]}}, "structure": {"cell": {"a": 4.355, "b": 19.865, "c": 13.715}, "sites": [["Sr", "4a", 0, 0.1194, 0], ["Sr", "4a", 0, 0.1249, 0.3582], ["Y", "4a", 0, 0.2048, 0.6582], ["Ga", "4a", 0, 0.4404, 0.2521], ["Te", "4a", 0, 0.0438, 0.6399], ["Te", "4a", 0, 0.2937, 0.0055], ["Te", "4a", 0, 0.3134, 0.319], ["Te", "4a", 0, 0.3555, 0.6774], ["Te", "4a", 0, 0.4981, 0.9167]], "relaxed_in": "r²SCAN+rVV10", "starting_structure": "a calculated one from the Alexandria database"}, "ground_state": {"method": "r²SCAN+rVV10", "program": "dft", "energy_above_hull_meV_per_atom": 9, "magnetic_order": "none"}, "notes_on_the_results": {"notes": ["No polarisation or barrier is given. The reference is a non-polar structure halfway to the reversed crystal, but it has no gap, or one under 0.15 eV, in r²SCAN+rVV10 (whose gaps are usually too narrow). Each atom is taken straight to a nearby place of its kind in the reversed copy, so routes on which a group turns far, and most on which layers slide, aren't tried.", "With no path to it, a reference this high says little of how firmly the crystal is polar, and no depth is given for the polar well.", "A far one, in space group C2/c, lies 193 meV per atom above the crystal. It gives no polarisation, since it has no gap, or one under 0.15 eV, in r²SCAN+rVV10 (whose gaps are usually too narrow)."]}, "run_times": {"this_property": ["r²SCAN+rVV10 relaxation, 5 runs (18 atoms): from 18 s (81 k-points, 4 steps) to 81 s (45 k-points, 17 steps) on 16 vCPUs, summing to 4.0 min.", "r²SCAN+rVV10 single point, 2 runs (18 atoms, 160 k-points): 32 to 39 s each on 16 vCPUs (Intel Xeon).", "The learned potential PET-OMat, screening of polarisation-switching paths (18 atoms, 2 paths): 22 s on 4 vCPUs (AMD EPYC).", "Together these used 84 vCPU-minutes."]}}